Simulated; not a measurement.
{"formula": "Cu2AuIn4", "space_group": "R-3m", "property": "electric field gradients and quadrupole couplings", "method": {"name": "r²SCAN", "program": "dft", "known_error": "These runs use's own PAW data, which differ from the ground state's."}, "notes": ["The gradients are for atoms at rest. Vzz is the tensor's principal value of largest size. A coupling is the size of eQVzz/h, for the isotope's tabulated quadrupole moment Q (Stone, IAEA, INDC(NDS)-0833, 2021). A site's number counts its element's sites in the structure's order.", "Spin–orbit coupling is left out, which can move the gradients at and beside Au and In. In our tests it moved some heavy elements' by next to nothing, and Bi's in Bi₂Se₃ by over half."], "caution": "Some of these results are doubtful; see the notes after them.", "structure": {"cell": {"a": 4.322, "c": 26.721}, "sites": [["Cu", "6c", 0, 0, 0.0974], ["Au", "3a", 0, 0, 0], ["In", "6c", 0, 0, 0.1999], ["In", "6c", 0, 0, 0.3868]], "relaxed_in": "r²SCAN", "starting_structure": "a calculated one from the Alexandria database"}, "values": {"sites": {"Cu": {"Vzz_1e21_V_per_m2": -2.6, "asymmetry": 0.0, "isotope": "63Cu", "quadrupole_coupling_size_MHz": 13.8, "highest_NQR_line_MHz": 6.91}, "Au": {"Vzz_1e21_V_per_m2": -23.5, "asymmetry": 0.01, "Vzz_axis": "along c (towards a neighbouring Cu)", "isotope": "197Au", "quadrupole_coupling_size_MHz": 311, "highest_NQR_line_MHz": 155}, "In1": {"Vzz_1e21_V_per_m2": null}, "In2": {"Vzz_1e21_V_per_m2": 6.97, "asymmetry": 0.01, "isotope": "115In", "quadrupole_coupling_size_MHz": 130, "highest_NQR_line_MHz": 21.7}}}, "ground_state": {"method": "r²SCAN", "program": "dft", "energy_above_hull_meV_per_atom": 48, "magnetic_order": "none"}, "notes_on_the_results": {"notes": ["In 10²¹ V/m², Vzz comes out as −0.25 (asymmetry 0.07) at In1. That isn't given as a value, since it changes much with the k-points.", "By Löwdin's projections in the DFT code, Au's d orbitals hold 9.64 electrons, and dxy + dx²−y² − (dxz + dyz)/2 − dz² is +0.01, with z along the axis of Vzz. These counts move charge from anions to cations, so they compare only between sites with like neighbours, and to about 0.03 electron. A positive imbalance makes Vzz more positive, but uneven p orbitals, which aren't counted, often outweigh it.", "The gradient at Au is less sure than the known error says. Those of linear gold(I) were 11 to 38% too small, and those of square-planar gold(III) up to 1.9 mm/s off, most of all where the measured one is near zero.", "At Cu and In2, a coarser mesh of k-points may change the gradient by up to a quarter, or by 0.04 × 10²¹ V/m² where it is small.", "The remaining notes are on the crystal's structure and ground state.", "The crystal's relaxation began in space group C2/m with 7 atoms in the primitive cell, and ended within 0.03 Å of the higher symmetry of space group R-3m."]}, "run_times": {"this_property": ["r²SCAN single point with electric field gradients (7 atoms, 2,888 k-points): 68 s on 16 vCPUs (Intel Xeon).", "r²SCAN single point with electric field gradients on a coarser k-mesh as a check (7 atoms, 1,350 k-points): 78 s on 4 vCPUs (Intel Xeon).", "r²SCAN single point (7 atoms, 720 k-points): 15 s on 16 vCPUs (AMD EPYC).", "Together these used 27 vCPU-minutes."]}}